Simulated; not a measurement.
{"series": "Lone atoms going under NiSi(010)", "what_changes": "the guest", "about": "These values are gathered from the members' own records, and the series may have further members that aren't given here. A pair of members is compared in the methods that have both. The methods disagree on it if two put it in opposite orders, each by more than any stated margin, and it's otherwise too close to tell if one is within that margin. Signs are counted likewise. A percentage is null where the mean size is within the margin. Agreement between methods doesn't show that they're right.", "quantities": [{"quantity": "the shallow state's energy over that on the face, in eV", "methods_and_checks": ["Plane-wave PAW DFT in VASP 6.6.1, with its usual datasets at 450 eV. rev-vdW-DF2 made the structures, from the proposals of the learned potential PET-MAD. RPBE, BEEF-vdW and r²SCAN+rVV10 are single points on those, with all lengths scaled to each one's own lattice. The face is an ideal one, in a small cell with no other defect, and energies are electronic unless they say otherwise. The shallow zone is the first 2 to 3 Å under the face, and the deep one the next as many. The values are for one atom going under, while any others stay on the face. Our check against measurements, mostly quoted ones, had only lone atoms in pure metals, with no halogen and only two on a lattice site. It added the interstitials' zero-point energies. For the deepest H's energy against the enthalpy of solution in the bulk, in 14 cases (H), rev-vdW-DF2 was off by a mean 0.11 eV (24% of their mean size), and by 21% in the changes between them, which met our mark. The first figure is 42% in RPBE, 52% in BEEF-vdW and 23% in r²SCAN+rVV10. For the face's state against the deepest, beside the enthalpy of segregation, in 15 cases (C, S, Si and H), rev-vdW-DF2 was off by a mean 0.29 eV (23% of their mean size), and by 56% in the changes between them, which missed our mark. The first figure is 25% in RPBE, 25% in BEEF-vdW and 30% in r²SCAN+rVV10. Those on a lattice site were off by 0.70 eV (50%) and 0.75 eV (79%), against measurements that we had marked beforehand as weak. For the barriers against measured ones, most of which are of diffusion in the bulk and were set beside the inner hop's, in 15 cases (C, H, N and O), rev-vdW-DF2 was off by a mean 0.24 eV (18% of their mean size), and by 34% in the changes between them, which missed our mark. The first figure is 17% in RPBE, 19% in BEEF-vdW and 19% in r²SCAN+rVV10."], "members": [{"member": "H", "rev-vdW-DF2": 1.15, "RPBE": 1.22, "BEEF-vdW": 1.3, "r²SCAN+rVV10": 1.29}, {"member": "B", "note": "The shallow state has one of the film's atoms 1.4 Å off its site, so its energy includes that rearrangement. The shallow state isn't the lowest that was found. A structure with one of the film's atoms moved by over 1.5 Å lies 1.05 eV lower, in rev-vdW-DF2 on the structures' mesh, and such structures weren't sought for themselves.", "rev-vdW-DF2": 0.82, "RPBE": 0.78, "BEEF-vdW": 0.69, "r²SCAN+rVV10": 0.89}, {"member": "C", "note": "The shallow state has one of the film's atoms 1.5 Å off its site, so its energy includes that rearrangement. The deep state isn't the lowest that was found. A structure with one of the film's atoms moved by over 1.5 Å lies 0.03 eV lower, in rev-vdW-DF2 on the structures' mesh, and such structures weren't sought for themselves.", "rev-vdW-DF2": 0.67, "RPBE": 0.7, "BEEF-vdW": 0.69, "r²SCAN+rVV10": 0.71}, {"member": "N", "note": "The shallow state has one of the film's atoms 1.5 Å off its site, so its energy includes that rearrangement. The shallow state isn't the lowest that was found. A structure with one of the film's atoms moved by over 1.5 Å lies 0.12 eV lower, in rev-vdW-DF2 on the structures' mesh, and such structures weren't sought for themselves. The deep state may be a magnet, as its test with spin gave no usable energy. The top before the shallow state has a whole plane of the film shifted sideways by 0.3 Å, so its energy may depend on the slab's size.", "rev-vdW-DF2": 2.16, "RPBE": 2.07, "BEEF-vdW": 2.04, "r²SCAN+rVV10": 2.29}, {"member": "O", "note": "The deep state isn't the lowest that was found. A structure with one of the film's atoms moved by over 1.5 Å lies 0.13 eV lower, in rev-vdW-DF2 on the structures' mesh, and such structures weren't sought for themselves. The top before the shallow state has a whole plane of the film shifted sideways by 0.3 Å, so its energy may depend on the slab's size. The top before the shallow state isn't on PET-MAD's lowest route, which gave none in DFT, so it may be too high. The search hadn't ended after 170 DFT calculations. The top before the shallow state is mainly a motion of other atoms than the one that goes in, so its prefactors are rough. The top before the deep state is mainly a motion of other atoms than the one that goes in, so its prefactors are rough.", "rev-vdW-DF2": 2.85, "RPBE": 2.97, "BEEF-vdW": 2.88, "r²SCAN+rVV10": 3.11}, {"member": "F", "note": "The shallow state isn't the lowest that was found. A structure with one of the film's atoms moved by over 1.5 Å lies 0.70 eV lower, in rev-vdW-DF2 on the structures' mesh, and such structures weren't sought for themselves. The top before the shallow state is mainly a motion of other atoms than the one that goes in, so its prefactors are rough. The top before the deep state may be too high, as another route couldn't be settled in DFT. Its proposed saddle didn't converge. The top before the deep state is mainly a motion of other atoms than the one that goes in, so its prefactors are rough.", "rev-vdW-DF2": 3.87, "RPBE": 4.05, "BEEF-vdW": 3.97, "r²SCAN+rVV10": 4.08}], "agreement": {"margin": 0.05, "all methods": {"on_each_member's_sign": {"agree": 6, "disagree": 0}, "on_each_pair's_order": {"agree": 14, "disagree": 0, "too_close_to_tell": 1}}, "RPBE against rev-vdW-DF2": {"on_each_member's_sign": {"agree": 6, "disagree": 0}, "on_each_pair's_order": {"agree": 15, "disagree": 0}, "mean_difference": 0.045, "mean_absolute_difference_as_percent_of_the_mean_size": 4.6, "mean_absolute_difference_in_changes_between_members_as_percent_of_their_mean_size": 8.1}, "BEEF-vdW against rev-vdW-DF2": {"on_each_member's_sign": {"agree": 6, "disagree": 0}, "on_each_pair's_order": {"agree": 14, "disagree": 0, "too_close_to_tell": 1}, "mean_difference": 0.00833, "mean_absolute_difference_as_percent_of_the_mean_size": 4.8, "mean_absolute_difference_in_changes_between_members_as_percent_of_their_mean_size": 9.0}, "r²SCAN+rVV10 against rev-vdW-DF2": {"on_each_member's_sign": {"agree": 6, "disagree": 0}, "on_each_pair's_order": {"agree": 15, "disagree": 0}, "mean_difference": 0.142, "mean_absolute_difference_as_percent_of_the_mean_size": 7.4, "mean_absolute_difference_in_changes_between_members_as_percent_of_their_mean_size": 6.6}}}, {"quantity": "the deep state's energy over that on the face, in eV", "methods_and_checks": ["Plane-wave PAW DFT in VASP 6.6.1, with its usual datasets at 450 eV. rev-vdW-DF2 made the structures, from the proposals of the learned potential PET-MAD. RPBE, BEEF-vdW and r²SCAN+rVV10 are single points on those, with all lengths scaled to each one's own lattice. The face is an ideal one, in a small cell with no other defect, and energies are electronic unless they say otherwise. The shallow zone is the first 2 to 3 Å under the face, and the deep one the next as many. The values are for one atom going under, while any others stay on the face. Our check against measurements, mostly quoted ones, had only lone atoms in pure metals, with no halogen and only two on a lattice site. It added the interstitials' zero-point energies. For the deepest H's energy against the enthalpy of solution in the bulk, in 14 cases (H), rev-vdW-DF2 was off by a mean 0.11 eV (24% of their mean size), and by 21% in the changes between them, which met our mark. The first figure is 42% in RPBE, 52% in BEEF-vdW and 23% in r²SCAN+rVV10. For the face's state against the deepest, beside the enthalpy of segregation, in 15 cases (C, S, Si and H), rev-vdW-DF2 was off by a mean 0.29 eV (23% of their mean size), and by 56% in the changes between them, which missed our mark. The first figure is 25% in RPBE, 25% in BEEF-vdW and 30% in r²SCAN+rVV10. Those on a lattice site were off by 0.70 eV (50%) and 0.75 eV (79%), against measurements that we had marked beforehand as weak. For the barriers against measured ones, most of which are of diffusion in the bulk and were set beside the inner hop's, in 15 cases (C, H, N and O), rev-vdW-DF2 was off by a mean 0.24 eV (18% of their mean size), and by 34% in the changes between them, which missed our mark. The first figure is 17% in RPBE, 19% in BEEF-vdW and 19% in r²SCAN+rVV10."], "members": [{"member": "H", "rev-vdW-DF2": 1.34, "RPBE": 1.38, "BEEF-vdW": 1.48, "r²SCAN+rVV10": 1.44}, {"member": "B", "note": "The shallow state has one of the film's atoms 1.4 Å off its site, so its energy includes that rearrangement. The shallow state isn't the lowest that was found. A structure with one of the film's atoms moved by over 1.5 Å lies 1.05 eV lower, in rev-vdW-DF2 on the structures' mesh, and such structures weren't sought for themselves.", "rev-vdW-DF2": 1.18, "RPBE": 1.13, "BEEF-vdW": 1.05, "r²SCAN+rVV10": 1.26}, {"member": "C", "note": "The shallow state has one of the film's atoms 1.5 Å off its site, so its energy includes that rearrangement. The deep state isn't the lowest that was found. A structure with one of the film's atoms moved by over 1.5 Å lies 0.03 eV lower, in rev-vdW-DF2 on the structures' mesh, and such structures weren't sought for themselves.", "rev-vdW-DF2": 1.88, "RPBE": 1.96, "BEEF-vdW": 1.97, "r²SCAN+rVV10": 2.1}, {"member": "N", "note": "The shallow state has one of the film's atoms 1.5 Å off its site, so its energy includes that rearrangement. The shallow state isn't the lowest that was found. A structure with one of the film's atoms moved by over 1.5 Å lies 0.12 eV lower, in rev-vdW-DF2 on the structures' mesh, and such structures weren't sought for themselves. The deep state may be a magnet, as its test with spin gave no usable energy. The top before the shallow state has a whole plane of the film shifted sideways by 0.3 Å, so its energy may depend on the slab's size.", "rev-vdW-DF2": 2.58, "RPBE": 2.67, "BEEF-vdW": 2.69, "r²SCAN+rVV10": 2.77}, {"member": "O", "note": "The deep state isn't the lowest that was found. A structure with one of the film's atoms moved by over 1.5 Å lies 0.13 eV lower, in rev-vdW-DF2 on the structures' mesh, and such structures weren't sought for themselves. The top before the shallow state has a whole plane of the film shifted sideways by 0.3 Å, so its energy may depend on the slab's size. The top before the shallow state isn't on PET-MAD's lowest route, which gave none in DFT, so it may be too high. The search hadn't ended after 170 DFT calculations. The top before the shallow state is mainly a motion of other atoms than the one that goes in, so its prefactors are rough. The top before the deep state is mainly a motion of other atoms than the one that goes in, so its prefactors are rough.", "rev-vdW-DF2": 3.3, "RPBE": 3.47, "BEEF-vdW": 3.44}, {"member": "F", "note": "The shallow state isn't the lowest that was found. A structure with one of the film's atoms moved by over 1.5 Å lies 0.70 eV lower, in rev-vdW-DF2 on the structures' mesh, and such structures weren't sought for themselves. The top before the shallow state is mainly a motion of other atoms than the one that goes in, so its prefactors are rough. The top before the deep state may be too high, as another route couldn't be settled in DFT. Its proposed saddle didn't converge. The top before the deep state is mainly a motion of other atoms than the one that goes in, so its prefactors are rough.", "rev-vdW-DF2": 4.37, "RPBE": 4.54, "BEEF-vdW": 4.46, "r²SCAN+rVV10": 4.65}, {"member": "Cl", "note": "The deep state has one of the film's atoms 1.5 Å off its site, so its energy includes that rearrangement. The deep state isn't the lowest that was found. A structure with one of the film's atoms moved by over 1.5 Å lies 2.78 eV lower, in rev-vdW-DF2 on the structures' mesh, and such structures weren't sought for themselves.", "rev-vdW-DF2": 6.7, "RPBE": 6.87, "BEEF-vdW": 6.87, "r²SCAN+rVV10": 7.27}]}, {"quantity": "the barrier from the face to the shallow state, in eV", "methods_and_checks": ["Plane-wave PAW DFT in VASP 6.6.1, with its usual datasets at 450 eV. rev-vdW-DF2 made the structures, from the proposals of the learned potential PET-MAD. RPBE, BEEF-vdW and r²SCAN+rVV10 are single points on those, with all lengths scaled to each one's own lattice. The face is an ideal one, in a small cell with no other defect, and energies are electronic unless they say otherwise. The shallow zone is the first 2 to 3 Å under the face, and the deep one the next as many. The values are for one atom going under, while any others stay on the face. Our check against measurements, mostly quoted ones, had only lone atoms in pure metals, with no halogen and only two on a lattice site. It added the interstitials' zero-point energies. For the deepest H's energy against the enthalpy of solution in the bulk, in 14 cases (H), rev-vdW-DF2 was off by a mean 0.11 eV (24% of their mean size), and by 21% in the changes between them, which met our mark. The first figure is 42% in RPBE, 52% in BEEF-vdW and 23% in r²SCAN+rVV10. For the face's state against the deepest, beside the enthalpy of segregation, in 15 cases (C, S, Si and H), rev-vdW-DF2 was off by a mean 0.29 eV (23% of their mean size), and by 56% in the changes between them, which missed our mark. The first figure is 25% in RPBE, 25% in BEEF-vdW and 30% in r²SCAN+rVV10. Those on a lattice site were off by 0.70 eV (50%) and 0.75 eV (79%), against measurements that we had marked beforehand as weak. For the barriers against measured ones, most of which are of diffusion in the bulk and were set beside the inner hop's, in 15 cases (C, H, N and O), rev-vdW-DF2 was off by a mean 0.24 eV (18% of their mean size), and by 34% in the changes between them, which missed our mark. The first figure is 17% in RPBE, 19% in BEEF-vdW and 19% in r²SCAN+rVV10."], "members": [{"member": "H", "rev-vdW-DF2": 1.3, "RPBE": 1.35, "BEEF-vdW": 1.43, "r²SCAN+rVV10": 1.44}, {"member": "B", "note": "The shallow state has one of the film's atoms 1.4 Å off its site, so its energy includes that rearrangement. The shallow state isn't the lowest that was found. A structure with one of the film's atoms moved by over 1.5 Å lies 1.05 eV lower, in rev-vdW-DF2 on the structures' mesh, and such structures weren't sought for themselves.", "rev-vdW-DF2": 1.23, "RPBE": 1.21, "BEEF-vdW": 1.18, "r²SCAN+rVV10": 1.35}, {"member": "C", "note": "The shallow state has one of the film's atoms 1.5 Å off its site, so its energy includes that rearrangement. The deep state isn't the lowest that was found. A structure with one of the film's atoms moved by over 1.5 Å lies 0.03 eV lower, in rev-vdW-DF2 on the structures' mesh, and such structures weren't sought for themselves.", "rev-vdW-DF2": 1.33, "RPBE": 1.38, "BEEF-vdW": 1.38, "r²SCAN+rVV10": 1.47}, {"member": "N", "note": "The shallow state has one of the film's atoms 1.5 Å off its site, so its energy includes that rearrangement. The shallow state isn't the lowest that was found. A structure with one of the film's atoms moved by over 1.5 Å lies 0.12 eV lower, in rev-vdW-DF2 on the structures' mesh, and such structures weren't sought for themselves. The deep state may be a magnet, as its test with spin gave no usable energy. The top before the shallow state has a whole plane of the film shifted sideways by 0.3 Å, so its energy may depend on the slab's size.", "rev-vdW-DF2": 2.21, "RPBE": 2.14, "BEEF-vdW": 2.12, "r²SCAN+rVV10": 2.4}, {"member": "O", "note": "The deep state isn't the lowest that was found. A structure with one of the film's atoms moved by over 1.5 Å lies 0.13 eV lower, in rev-vdW-DF2 on the structures' mesh, and such structures weren't sought for themselves. The top before the shallow state has a whole plane of the film shifted sideways by 0.3 Å, so its energy may depend on the slab's size. The top before the shallow state isn't on PET-MAD's lowest route, which gave none in DFT, so it may be too high. The search hadn't ended after 170 DFT calculations. The top before the shallow state is mainly a motion of other atoms than the one that goes in, so its prefactors are rough. The top before the deep state is mainly a motion of other atoms than the one that goes in, so its prefactors are rough."}, {"member": "F", "note": "The shallow state isn't the lowest that was found. A structure with one of the film's atoms moved by over 1.5 Å lies 0.70 eV lower, in rev-vdW-DF2 on the structures' mesh, and such structures weren't sought for themselves. The top before the shallow state is mainly a motion of other atoms than the one that goes in, so its prefactors are rough. The top before the deep state may be too high, as another route couldn't be settled in DFT. Its proposed saddle didn't converge. The top before the deep state is mainly a motion of other atoms than the one that goes in, so its prefactors are rough.", "rev-vdW-DF2": 3.89, "RPBE": 4.05, "BEEF-vdW": 3.97, "r²SCAN+rVV10": 4.1}]}, {"quantity": "the barrier from the shallow state to the deep state, in eV", "methods_and_checks": ["Plane-wave PAW DFT in VASP 6.6.1, with its usual datasets at 450 eV. rev-vdW-DF2 made the structures, from the proposals of the learned potential PET-MAD. RPBE, BEEF-vdW and r²SCAN+rVV10 are single points on those, with all lengths scaled to each one's own lattice. The face is an ideal one, in a small cell with no other defect, and energies are electronic unless they say otherwise. The shallow zone is the first 2 to 3 Å under the face, and the deep one the next as many. The values are for one atom going under, while any others stay on the face. Our check against measurements, mostly quoted ones, had only lone atoms in pure metals, with no halogen and only two on a lattice site. It added the interstitials' zero-point energies. For the deepest H's energy against the enthalpy of solution in the bulk, in 14 cases (H), rev-vdW-DF2 was off by a mean 0.11 eV (24% of their mean size), and by 21% in the changes between them, which met our mark. The first figure is 42% in RPBE, 52% in BEEF-vdW and 23% in r²SCAN+rVV10. For the face's state against the deepest, beside the enthalpy of segregation, in 15 cases (C, S, Si and H), rev-vdW-DF2 was off by a mean 0.29 eV (23% of their mean size), and by 56% in the changes between them, which missed our mark. The first figure is 25% in RPBE, 25% in BEEF-vdW and 30% in r²SCAN+rVV10. Those on a lattice site were off by 0.70 eV (50%) and 0.75 eV (79%), against measurements that we had marked beforehand as weak. For the barriers against measured ones, most of which are of diffusion in the bulk and were set beside the inner hop's, in 15 cases (C, H, N and O), rev-vdW-DF2 was off by a mean 0.24 eV (18% of their mean size), and by 34% in the changes between them, which missed our mark. The first figure is 17% in RPBE, 19% in BEEF-vdW and 19% in r²SCAN+rVV10."], "members": [{"member": "H", "rev-vdW-DF2": 0.35, "RPBE": 0.35, "BEEF-vdW": 0.37, "r²SCAN+rVV10": 0.32}, {"member": "C", "note": "The shallow state has one of the film's atoms 1.5 Å off its site, so its energy includes that rearrangement. The deep state isn't the lowest that was found. A structure with one of the film's atoms moved by over 1.5 Å lies 0.03 eV lower, in rev-vdW-DF2 on the structures' mesh, and such structures weren't sought for themselves.", "rev-vdW-DF2": 1.64, "RPBE": 1.59, "BEEF-vdW": 1.61, "r²SCAN+rVV10": 1.81}, {"member": "O", "note": "The deep state isn't the lowest that was found. A structure with one of the film's atoms moved by over 1.5 Å lies 0.13 eV lower, in rev-vdW-DF2 on the structures' mesh, and such structures weren't sought for themselves. The top before the shallow state has a whole plane of the film shifted sideways by 0.3 Å, so its energy may depend on the slab's size. The top before the shallow state isn't on PET-MAD's lowest route, which gave none in DFT, so it may be too high. The search hadn't ended after 170 DFT calculations. The top before the shallow state is mainly a motion of other atoms than the one that goes in, so its prefactors are rough. The top before the deep state is mainly a motion of other atoms than the one that goes in, so its prefactors are rough.", "rev-vdW-DF2": 0.67, "RPBE": 0.6, "BEEF-vdW": 0.66, "r²SCAN+rVV10": 0.59}], "agreement": {"margin": 0.05, "all methods": {"on_each_member's_sign": {"agree": 3, "disagree": 0}, "on_each_pair's_order": {"agree": 3, "disagree": 0}}, "RPBE against rev-vdW-DF2": {"on_each_member's_sign": {"agree": 3, "disagree": 0}, "on_each_pair's_order": {"agree": 3, "disagree": 0}, "mean_difference": -0.04, "mean_absolute_difference_as_percent_of_the_mean_size": 4.5, "mean_absolute_difference_in_changes_between_members_as_percent_of_their_mean_size": 5.4}, "BEEF-vdW against rev-vdW-DF2": {"on_each_member's_sign": {"agree": 3, "disagree": 0}, "on_each_pair's_order": {"agree": 3, "disagree": 0}, "mean_difference": -0.00667, "mean_absolute_difference_as_percent_of_the_mean_size": 2.3, "mean_absolute_difference_in_changes_between_members_as_percent_of_their_mean_size": 3.9}, "r²SCAN+rVV10 against rev-vdW-DF2": {"on_each_member's_sign": {"agree": 3, "disagree": 0}, "on_each_pair's_order": {"agree": 3, "disagree": 0}, "mean_difference": 0.02, "mean_absolute_difference_as_percent_of_the_mean_size": 10.5, "mean_absolute_difference_in_changes_between_members_as_percent_of_their_mean_size": 19.4}}}]}